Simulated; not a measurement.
{"formula": "Cr2MnAuN", "space_group": "Pmm2", "property": "orbital make-up of the electronic states", "method": {"name": "r²SCAN, with Löwdin's projections of the states", "program": "our DFT code", "known_error": "In our tests on 61 crystals, our DFT code and VASP agreed within 0.05 eV on a centre and 1 point on a share nine times in ten, but another choice of orbitals often changes a share by 10 to 60% of itself, and typically moves a centre by 0.1 eV, or by 0.3 for an early metal's d and 0.7 for a metal's p."}, "notes": ["Our DFT code projects the states on free atoms' orbitals, made orthogonal by Löwdin's method, and our own script averages over energy, so counts and shares are approximate.", "A shell's centre is the mean energy of the middle 80% of its filled states, over all its element's atoms, and its marks are the means around their 10% and 90% points. Its count includes its share of the bonds, so a formally empty shell has one too.", "What a shell has below the lowest energy that is counted, as in the 2s bands of N, O and F, is left out, so its count can be short.", "Energies are from the Fermi level, and states are counted down to −12 eV. A shell may have gaps between its marks, so its centre is a mean and needn't be a level. Weight in a distant band can pull a mark far out, and the centre too.", "Densities of states are of both spins, and are converged to about 5%, except beside narrow peaks and in dips. Those at the Fermi level are averaged over about 0.1 eV, so beside a steep edge they take in its tail.", "The rest of the states lies in shells that aren't named, such as most elements' outer s, or in no orbital, as between the atoms. Most metals' empty p shells aren't projected on, so their neighbours' counts and shares take in part of that weight.", "These states are calculated without spin–orbit coupling, which would split Au 5d.", "The remaining notes are on the crystal's structure and ground state.", "r²SCAN can give a metal moments that are too large, or that the real one lacks, and can choose the wrong order.", "r²SCAN's large moments on Cr made several metals' volumes over 5% too large in our tests.", "r²SCAN puts the magnetic metals Cr, Fe and Co too low in energy beside many of their compounds, so this crystal's energy above the hull may be too high."], "values": {"filled_shells": {"Cr 3d": {"electrons_per_atom": 4.9, "centre_eV": -2.28, "lower_mark_eV": -5.8, "upper_mark_eV": -0.7}, "Mn 3d": {"electrons_per_atom": 5.4, "centre_eV": -3.39, "lower_mark_eV": -5.9, "upper_mark_eV": -1.4}, "Au 5d": {"electrons_per_atom": 9.6, "centre_eV": -5.25, "lower_mark_eV": -6.1, "upper_mark_eV": -3.6}, "N 2p": {"electrons_per_atom": 4.3, "centre_eV": -5.62, "lower_mark_eV": -7.4, "upper_mark_eV": -2.5}}, "states_at_the_fermi_level_per_eV_per_atom": 0.26, "mean_states_per_eV_per_atom_in_ranges_from_the_fermi_level": {"−1.5 to 0 eV": 0.68, "−0.3 to 0 eV": 0.29, "0 to 0.3 eV": 0.3, "0 to 1.5 eV": 0.53}, "shares_at_the_fermi_level_percent": {"Cr 3d": 47, "Mn 3d": 18, "Au 5d": 4, "N 2p": 3, "the rest": 28}, "states_at_the_fermi_level_per_eV_per_atom_of_its_element": {"Cr 3d": 0.3, "Mn 3d": 0.23, "Au 5d": 0.048, "N 2p": 0.043}}, "structure": {"cell": {"a": 3.999, "b": 4.029, "c": 4.034}, "sites": [["Cr", "1a", 0, 0, 0], ["Cr", "1c", 0.5, 0, 0.4656], ["Mn", "1b", 0, 0.5, 0.5232], ["Au", "1d", 0.5, 0.5, 0.994], ["N", "1a", 0, 0, 0.5036]], "relaxed_in": "r²SCAN", "starting_structure": "a calculated one from the Alexandria database"}, "ground_state": {"method": "r²SCAN", "program": "our DFT code", "energy_above_hull_meV_per_atom": 12, "magnetic_order": "antiferromagnetic"}, "notes_on_the_results": {"notes": ["Within 1.5 eV of the Fermi level the density of states, per eV and atom and averaged over about 0.1 eV, is highest (1.17) at −1.20 eV. Within 1.5 eV of the Fermi level it is lowest (0.26) at the Fermi level.", "The remaining notes are on the crystal's structure and ground state.", "The crystal's relaxation began in space group P4/mmm with 5 atoms in the primitive cell, and didn't keep that symmetry."]}, "run_times": {"this_property": ["Our DFT code, r²SCAN single point with density of states (10 atoms, 405 k-points, 2,176-point k-mesh for the density of states, spin-polarised): 72 s on 16 vCPUs (AMD EPYC)."]}}